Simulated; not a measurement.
{"formula": "CaCO3", "space_group": "Pnma", "property": "point defect", "of": {"defect": "interstitial H"}, "method": {"name": "r²SCAN supercell at one k-point, searched from several starting structures in PBEsol, corrected for its size, and set against HSE06's band edges", "program": "VASP 6.6.1, with our DFT code for the band edges and the permittivity, and pydefect 0.10.1 for the correction", "known_error": "Hydrogen's levels were 0.07 eV from measured ones on average in eight semiconductors, though in wide gaps it came out deep where a shallow state is also seen; formation energies were 0.5 eV off for Schottky and Frenkel pairs, nearly all in halides, and a like calculation of neutral oxygen vacancies was 0.8 eV off."}, "notes": ["Charges from +1 to −1 were calculated, in a supercell of 80 atoms whose images lie 9.9 Å apart. There, at one mean-value k-point, away from Γ, VASP relaxed twelve defect structures with PBEsol, and then, with r²SCAN, the best at each charge that the defect held. A relaxation stops, often at its first step in the second functional, once it is predicted to gain under 4 meV more in the first or 8 meV in the second, and that gain is counted. One that runs out of steps may have up to 50 meV left. The size correction (after Kumagai and Oba) uses a static permittivity of 6.9 to 12.1 by axis.", "Only its likeliest places were calculated, so a lower one may have been missed. Only the nearest neighbours are listed, so longer bonds may be left out. HSE06 often makes so wide a gap too narrow, by a few tenths of an eV or, in the widest, by over 2 eV, so levels may lie further from one edge or both than is given, and one just inside the true gap may be missed. The edges' error also passes into the formation energies of charged states, and of those with a shallow or localised carrier.", "The remaining notes are on the crystal's structure and ground state.", "The gap in r²SCAN is typically 20 to 30% too narrow, by our tests."], "structure": {"cell": {"a": 5.694, "b": 4.956, "c": 7.945}, "sites": [["Ca", "4c", 0.2404, 0.25, 0.0848], ["C", "4c", 0.0866, 0.25, 0.7377], ["O", "4c", 0.0972, 0.25, 0.5769], ["O", "8d", 0.0884, 0.0258, 0.8195]], "relaxed_in": "r²SCAN", "starting_structure": "a measured one from the Crystallography Open Database"}, "values": {"host_band_gap_eV": 6.22, "stable_charges": [1, -1], "transition_levels": [{"charges": "+1/-1", "above_valence_band_eV": 3.63, "below_conduction_band_eV": 2.58}], "formation_energy_with_fermi_level_at_valence_band_top_eV": {"+1": -1.37, "-1": 5.9}, "formation_energy_with_fermi_level_in_mid_gap_eV": 1.74, "growth_for_these_energies": {"favours_the_defect": "most", "chemical_potentials_from_elements_at_0_K_eV": {"H": -0.71}, "in_equilibrium_with": ["H₂ gas at 1000 K and 1 bar"]}}, "ground_state": {"method": "r²SCAN", "program": "our DFT code", "energy_above_hull_meV_per_atom": 0, "magnetic_order": "none"}, "notes_on_the_results": {"notes": ["Aligned by the mean electrostatic potential, HSE06's valence-band top lies 0.87 eV below r²SCAN's, and its conduction-band bottom 0.48 eV above r²SCAN's, whose gap is 4.86 eV with the supercell's settings. Unless it is said below, a deep level stays put while those edges move, so its depth changes by that edge's shift.", "The level (+1/−1) takes more than one electron at once (negative U), and there the charge 0 lies 1.12 eV higher.", "At a charge of +1, it has 2 O at 1.13 to 1.31 Å. At a charge of −1, it has 1 C at 1.09 Å.", "With the Fermi level at the valence-band top, the formation energy is 3.38 eV at a charge of 0. By these runs that charge is never stable.", "H₂ is taken as no richer than at 1000 K and 1 bar, and all else is at 0 K. Steam and hydrogen's other gaseous compounds are counted only as solids at 0 K, so in a crystal that hydrogen reduces easily the true formation energy is higher. With the Fermi level less than 1.37 eV above the valence-band top, or less than 0.32 eV below the conduction-band bottom, its energy is below zero, so it would form until it had pushed the Fermi level back."]}, "run_times": {"this_property": ["Our DFT code, r²SCAN single point (20 atoms, 54 k-points): 15 s on 4 vCPUs (Intel Xeon).", "Our DFT code, HSE06 single point with band energies (20 atoms, 24 k-points, bands at 1 k-point): 47 s on 16 vCPUs (Intel Xeon).", "Our DFT code, r²SCAN single point with band energies (20 atoms, 90 k-points, bands at 4 k-points): 27 s on 4 vCPUs (Intel Xeon).", "Our DFT code, r²SCAN DFPT Γ-point phonons, permittivity and Born charges with their ground state (20 atoms, 54 k-points, further k-points of its own for the field's response): 48 s on 16 vCPUs (Intel Xeon).", "pydefect, finite-size charge corrections, 12 runs: 2 to 3 s each on 4 vCPUs, summing to 26 s.", "Its runs, timed or not, include those on the perfect crystal, and any on an element, but not those behind its hull of competing phases."]}}